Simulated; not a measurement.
{"formula": "K2Cd(CN)4", "space_group": "Fd-3m", "property": "relaxed structure and ground state", "method": {"name": "rev-vdW-DF2", "program": "VASP 6.6.1", "in_general": "The crystal is relaxed with density functional theory in VASP, a plane-wave PAW code, using rev-vdW-DF2, a nonlocal van der Waals functional, with spin. DFT starts from a learned potential's guess (PET-MAD or PET-OMat) where that lies near the starting structure, and from the starting structure too where the guess goes far. A few collinear magnetic orders are tried wherever a moment survives, and the relaxation keeps the starting symmetry unless such an order lowers it. All this is at 0 K, for perfectly ordered crystals, without zero-point energy, spin–orbit coupling or a Hubbard U. VASP gives the energies, forces and stresses, and our own optimiser moves the atoms and the cell, with the stress corrected for the finite cutoff."}, "structure": {"origin_choice": 2, "cell": {"a": 12.84}, "sites": [["K", "16c", 0, 0, 0], ["Cd", "8b", 0.375, 0.375, 0.375], ["C", "32e", 0.2758, 0.2758, 0.2758], ["N", "32e", 0.2232, 0.2232, 0.2232]], "relaxed_in": "rev-vdW-DF2", "starting_structure": "a calculated one from the Materials Project", "before_relaxation": {"space_group": "Fd-3m", "origin_choice": 2, "cell": {"a": 13.063}, "sites": [["K", "16c", 0, 0, 0], ["Cd", "8b", 0.375, 0.375, 0.375], ["C", "32e", 0.2767, 0.2767, 0.2767], ["N", "32e", 0.2249, 0.2249, 0.2249]]}}, "values": {"volume_Å3_per_atom": 24.05, "density_g_per_cm3": 1.85, "formation_energy_eV_per_atom": -0.079, "band_gap_eV": 5.92, "least_direct_gap_eV": 5.99, "magnetic_order": "none"}, "notes_on_the_results": {"notes": ["Relaxed K₂Cd(CN)₄: space group Fd-3m, 22 atoms in the primitive cell, 24.05 Å³ per atom, 1.85 g/cm³", "Neighbours: K has 6 N at 2.91 Å [KN₆ octahedron, angles 76 to 104°]. Cd has 4 C at 2.21 Å [CdC₄ tetrahedron]. C has 1 N at 1.17 Å and 1 Cd at 2.21 Å (N–C–Cd 180°). N has 1 C at 1.17 Å and 3 K at 2.91 Å.", "Formation energy: −0.079 eV per atom, from bcc K (space group Im-3m), hcp Cd (space group P6_3/mmc), graphite (space group P6_3/mmc) and N₂ molecules.", "Magnetism: no moments survive from a start with parallel spins.", "Band gap (rev-vdW-DF2): 5.92 eV, indirect, from X to Γ. The least direct gap is 5.99 eV, at X."]}, "run_times": {"this_calculation": ["The learned potential PET-MAD, first guess at the structure, which DFT may not use (22 atoms): 13 s on 4 vCPUs (AMD EPYC).", "VASP, rev-vdW-DF2 single point, 2 runs (22 atoms): 47 s (2×2×2 k-mesh, spin-polarised, light settings) and 71 s (4×4×4 k-mesh) on 32 vCPUs (Intel Xeon).", "The learned potential PET-OMat, finite-difference Hessian to precondition DFT's relaxation (22 atoms): 10 s on 4 vCPUs (AMD EPYC).", "VASP, rev-vdW-DF2 relaxation (22 atoms, 2×2×2 k-mesh, 4 steps): 2.6 min on 32 vCPUs (AMD EPYC).", "VASP, rev-vdW-DF2 single point with band energies (22 atoms, 16 k-points, bands at 46 k-points): 3.0 min on 32 vCPUs (Intel Xeon).", "Together these used 4.1 vCPU-hours."]}}